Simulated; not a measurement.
{"formula": "LaAg2Zn9", "space_group": "R-3m", "property": "relaxed structure and formation energy", "method": {"name": "r²SCAN", "program": "dft", "known_error": "On alloys and other crystals with few anions or none in our tests, it missed measured formation enthalpies by 0.05 eV per atom and volumes by 1.5% on average. Its competing phases and elements may have used any of our builds. Put on one zero, their energies agreed within 0.13 meV per atom in nine of ten, but about one magnetic run in fifty ended in another state."}, "notes": ["A learned potential took the relaxation's first steps, and DFT finished it. No distortion of lower symmetry was looked for, except any that an order of spins or orbitals brings, so the crystal may be unstable against one.", "The hull is built from a list of measured and predicted phases of these elements, in the same method. Most of those were relaxed by a learned potential and then loosely by DFT, which in a few left the potential's cell as it was.", "In our tests the cohesive energies of 22 transition metals missed by 0.4 eV per atom on average, and a compound carries its elements' errors in proportion.", "The states at the Fermi level are averaged over about 0.1 eV.", "A label such as Zn1 counts that element's sites, in the structure's order.", "The formation energy is relative to double hcp La, fcc Ag and hcp Zn.", "Our list of phases has no other structure of this formula, so none was compared."], "values": {"formation_energy_eV_per_atom": -0.173, "energy_above_hull_meV_per_atom": 69, "cohesive_energy_eV_per_atom": 2.08, "band_gap_eV": 0.0, "states_at_fermi_level_per_eV_per_atom": 0.23, "unenhanced_sommerfeld_coefficient_mJ_per_K2_per_mol_of_atoms": 0.55, "density_g_per_cm3": 7.95, "volume_Å3_per_atom": 16.42, "magnetic_order": "none", "dimensions_of_bonding": 3, "is_polar": false, "nearest_neighbours_Å": {"Zn–Zn": 2.5, "Ag–Zn": 2.89, "La–Zn": 3.02}, "neighbours": {"La": "18 Zn (6 at 3.02 and 12 at 3.41 Å) and 2 Ag at 3.42 Å", "Ag": "12 Zn (6 at 2.89, 3 at 3.08 and 3 at 3.11 Å), 3 Ag at 3.36 Å and 1 La at 3.42 Å", "Zn1": "6 Zn at 2.50 Å and 6 Ag at 3.11 Å [icosahedron]", "Zn2": "9 Zn (3 at 2.65, 3 at 2.67 and 3 at 3.02 Å) and 3 La at 3.02 Å", "Zn3": "7 Zn at 2.50 to 2.67 Å, 3 Ag (2 at 2.89 and 1 at 3.08 Å) and 2 La at 3.41 Å [icosahedron]"}, "lowest_mixture_of_other_formulas": [{"formula": "La2Ag2Zn15", "space_group": "R-3m", "share_of_atoms": 0.452, "formation_energy_eV_per_atom": -0.282, "structure_is_from": "Alexandria"}, {"formula": "LaZn11", "space_group": "I4_1/amd", "share_of_atoms": 0.429, "formation_energy_eV_per_atom": -0.268, "structure_is_from": "the Materials Project"}, {"formula": "Ag", "share_of_atoms": 0.119}], "energy_above_that_mixture_meV_per_atom": 69}, "structure": {"cell": {"a": 5.232, "c": 24.933}, "sites": [["La", "3a", 0, 0, 0], ["Ag", "6c", 0, 0, 0.1373], ["Zn", "3b", 0, 0, 0.5], ["Zn", "6c", 0, 0, 0.3337], ["Zn", "18h", 0.1634, 0.8366, 0.2456]], "relaxed_in": "r²SCAN", "before_relaxation": {"source": "a calculated one from the Alexandria database", "space_group": "R-3m", "cell": {"a": 5.296, "c": 25.239}, "sites": [["La", "3a", 0, 0, 0], ["Ag", "6c", 0, 0, 0.1368], ["Zn", "3b", 0, 0, 0.5], ["Zn", "6c", 0, 0, 0.3338], ["Zn", "18h", 0.1634, 0.8366, 0.2456]]}}, "notes_on_the_results": {"notes": ["No lower state came from starting with parallel spins."]}, "run_times": {"relaxation_and_ground_state": ["The learned potential PET-MAD, first guess at the structure, which DFT may not use (12 atoms): 12 s on 4 vCPUs (Intel Xeon).", "r²SCAN single point, 5 runs (12 atoms): from 7 s (49 k-points, spin-polarised) to 30 s (500 k-points) on 4 vCPUs, summing to 97 s.", "r²SCAN relaxation (12 atoms, 196 k-points, 5 steps): 17 s on 16 vCPUs (Intel Xeon).", "r²SCAN single point with band energies (12 atoms, 256 k-points, bands at 150 k-points): 18 s on 16 vCPUs (Intel Xeon).", "Together these used 17 vCPU-minutes."]}}